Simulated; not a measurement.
{"formula": "Gd3Al5O12", "space_group": "Ia-3d", "property": "core-level shift in X-ray photoemission", "of": {"line": "Al 2p", "reference": "aluminium, in space group 225"}, "method": {"name": "r²SCAN without spin–orbit coupling, with a core electron taken out of one atom in a supercell of 80 atoms, and the valence electrons relaxed (ΔSCF). Our own script subtracts the reference crystal's result", "program": "VASP 6.6.1, with our DFT code and pydefect 0.10.1 for a charged supercell's images", "known_error": "Our only tests on magnets were ten lines of Fe, Co, Ni, NiO, Co₃Sn₂S₂, CuBi₂O₄ and VN (to which r²SCAN gives moments), of which divalent Cu's lay 1.5 eV below the measured one, and the others from 0.7 below to 0.4 above, while in ionic oxides without moments most lines were about 1 eV too high."}, "notes": ["The spins were started in the crystal's antiferromagnetic order. The reference, aluminium, is calculated with no moments allowed, so any shift includes what the moments themselves do.", "Where Al is bonded to oxygen or fluorine, as here, its line is less sure than usual. In our tests on oxides, a second code's shifts differed from VASP's by 0.3 to 0.5 eV.", "Counted from the valence band's top, as the known error's measurements of such crystals are too, a shift tells as much of that top as of the atom's charge. Counted from the Fermi level, as most spectra are, the line would lie higher by up to that top's real distance from the conduction band. The top is r²SCAN's, whose error differs between kinds of state, so a small shift between two crystals with unlike tops may be the functional's.", "The f states of Gd are treated as ordinary bands, without spin–orbit coupling or a correction for their correlation. If they lie at the valence band's top, the energy, which is counted from there, is less sure than usual.", "The sites of Al are numbered as the structure lists them, and a value without a site is the mean over its atoms.", "A positive shift is a higher binding energy than the reference's. The initial-state part is from the level's depth in the ground state, and the screening part is positive where the hole is screened less well than in the reference. Satellites, vibrations and surfaces are left out.", "The level's depth is from the crystal's own cell, and the screening part from two runs of the supercell with the same settings, with the hole and without. There the hole's atom is a species of its own, and the others may have softer PAW files.", "The reference was calculated at its measured structure.", "The remaining notes are on the crystal's structure and ground state.", "The gap in r²SCAN is typically 20 to 30% too narrow, by our tests.", "r²SCAN can choose the wrong magnetic order, or give one to a crystal that really has none."], "caution": "The crystal's structure or ground state is in some doubt; see the notes after the results.", "structure": {"cell": {"a": 12.107}, "sites": [["Gd", "24c", 0.125, 0, 0.25], ["Al", "16a", 0, 0, 0], ["Al", "24d", 0.375, 0, 0.25], ["O", "96h", 0.0317, 0.049, 0.6483]], "relaxed_in": "r²SCAN", "starting_structure": "a calculated one from the Materials Project"}, "values": {"binding_energy_from_the_valence_band_top_eV": 71.38, "binding_energy_shift_eV": -1.32, "initial_state_part_eV": -3.63, "screening_part_eV": 2.31, "binding_energy_from_the_valence_band_top_by_site_eV": {"Al1": 71.7, "Al2": 71.17}, "binding_energy_shift_by_site_eV": {"Al1": -1.0, "Al2": -1.53}, "initial_state_part_by_site_eV": {"Al1": -3.28, "Al2": -3.85}, "screening_part_by_site_eV": {"Al1": 2.28, "Al2": 2.33}, "counted_from": "the valence band's top", "reference_counted_from": "the Fermi level"}, "ground_state": {"method": "r²SCAN", "program": "our DFT code", "energy_above_hull_meV_per_atom": 0, "magnetic_order": "antiferromagnetic", "kind_of_order_is_decided_in_this_method": false}, "notes_on_the_results": {"notes": ["The hole leaves the supercell charged. The screening part includes a correction of +0.56 eV for its periodic images, with the electrons' permittivity of 3.9 that our DFT code gives in PBEsol.", "The remaining notes are on the crystal's structure and ground state.", "The magnetic order is undecided, since the lowest states are too close to rank with confidence.", "The gap depends on the order: in r²SCAN and on the same k-points, another state, with a net moment of 7.0 μB per formula unit, has a gap that is 0.13 eV narrower."]}, "run_times": {"this_property": ["Our DFT code, PBEsol DFPT permittivity and Born charges with their ground state (80 atoms, 3×3×3 k-mesh, further k-points of its own for the field's response, spin-polarised): 3.2 min on 16 vCPUs (AMD EPYC).", "pydefect, image-charge correction: 3 s on 4 vCPUs (AMD EPYC).", "Its runs, timed or not, include those on its reference."]}}